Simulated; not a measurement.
{"film": "amorphous In–Ga–Zn oxide (In:Ga:Zn = 3:1:1)", "defect": "one added H", "method": "Plane-wave PAW DFT in VASP 6.6.1, with the potentials In_d, Ga_d_GW, Zn, O and H, at 450 eV, in a periodic amorphous cell of about 72 metal atoms, made self-consistent at the one k-point (¼, ¼, ¼). Each run begins with a rough one in PBEsol, which in a charged cell gives a BRMIX warning, as it starts from neutral atoms. Every run is a single point at a structure that r²SCAN relaxed in our DFT code, in a cell that a learned potential had quenched. A defect's structure is a minimum from a search about one site. It needn't be the lowest there, nor its charge the stable one. The cell has one defect for about 100 O, and a uniform background cancels any charge. Its O are matched to the perfect film's by the least movement, which also names any vacant site, and a distance from the defect is from the nearest of that site and its H. r²SCAN and LAK are meta-GGAs, and HSE06 is a screened hybrid. A quadrupole coupling, as NMR sees it, is C_Q = eQV_zz/h, where V_zz is the largest principal value in size of the electric field gradient at the nucleus, with the atoms at rest and no spin. η is that tensor's asymmetry, from 0 to 1, and near 1 the sign of C_Q means little. Q is 2.85783 for ²H, −25.58 for ¹⁷O, 772 for ¹¹⁵In, 107 for ⁷¹Ga and 122 for ⁶⁷Zn, in mb (Pyykkö, Mol. Phys. 116, 1328, 2018), the last good to 8%. The cores are frozen, so their polarisation is left out. The atoms described are any H, any hydroxyl's O, the nearest metal to any H on metal and, where electrons are trapped, the nearby metal or pair of metals whose spheres gain most s electrons in r²SCAN. Beside an H, those must also match the metals that hold the electrons in our DFT code. If that leaves no O or no metal, the most changed one is added, which is that within 4 Å whose 1s level the defect moves most, up or down. In, Ga and Zn count as bonded to O within 2.65, 2.35 and 2.5 Å, and to H within 2.45, 2.2 and 2.25, and H to O within 1.3.", "film's_making": "The film is modelled by 8 cubic, periodic and stoichiometric cells of 168 atoms, with no surface and no hydrogen of their own. A learned potential cooled each from a melt, at 10 K/ps from 1,900 to 700 K, at no pressure. r²SCAN relaxed the cells to zero pressure, though a cube keeps a shear stress of about 1 GPa, and aged them: it put a vacancy (neutral, and +2) or a proton at each O, or a hydride beside each metal atom, relaxed, undid that and relaxed again, and kept any form that was over 0.04 eV lower with no O–O or metal–metal bond. A wider search can still find lower ones. A sputtered or ALD film isn't made so, and its structure may differ.", "known_errors": "Against PySCF's r²SCAN with all electrons in 11 small molecules, the gradients at In, Ga and Zn were on average 10 to 12% too small with the usual potentials, and 2 to 4% with semicore ones, which free the next s and p shells. With either they were about 4% too small at O, and 3% too large at H. In four cells of amorphous InGaZnO₄, semicore potentials raised In's by 10%, Ga's by 9% and Zn's by 4%. No value here is corrected for that. In five defects' cells with the usual potentials, a cutoff of 600 eV or four k-points moved an element's in r²SCAN by under 1% on average. No larger cell was tried, and no second code has repeated a film.", "lab_check": "Against seven measured couplings of Zn, Ga and O in crystalline oxides and hydroxides, r²SCAN's median miss was 20%, which misses our bar of 15%, LAK's 20% and HSE06's 18%. r²SCAN's were 20 to 26% too small at three Ga, 43% at the one Zn, and up to 17% too large at three O. With semicore potentials, which we tried afterwards, its median miss was 18%. We found none at In or H, or in a film.", "series": "Quadrupole couplings: added H atoms in amorphous In–Ga–Zn oxide (In:Ga:Zn = 3:1:1)", "cell": {"name": "cell 1, site 95", "atoms_with_no_defect": "In42 Ga14 Zn14 O98", "side_Å": 13.01, "film's_density_g/cm³": 6.27}, "charge": "−1", "hydrogen_is": "a hydroxyl", "atoms_within_4_Å_of_the_defect_or_described_below,_by_their_numbers_in_this_cell,_xyz_in_Å": "H 168: 0.00 0.00 0.00; O 133: 0.16 -0.91 -0.30; O 145: -1.31 1.29 0.78; Ga 53: -1.41 -1.47 -1.21; O 143: 1.67 1.93 0.71; Zn 60: 1.84 -1.68 -1.05; Ga 42: 0.02 2.34 1.51; Zn 64: -1.37 0.05 2.44; O 118: -1.38 -0.13 -2.50; Zn 69: 2.62 0.30 1.35; O 95: 1.67 -0.89 2.46; O 72: -2.91 -1.48 -0.16; O 144: -1.17 -1.80 2.64; O 115: 3.32 -0.96 -0.02; O 89: -0.19 1.39 3.22; In 39: 1.76 2.87 -1.24; In 3: 1.17 -2.80 1.90; O 84: -0.86 -3.13 -1.73; O 129: -0.14 3.69 -0.55; Ga 48: -0.27 0.83 -3.66; O 120: 1.87 -1.57 -2.99; In 20: -3.36 1.87 0.86", "about_this_form": ["In r²SCAN this form's highest filled level lies over the conduction edge or within 0.3 eV of it, so in a larger cell the band may take its electrons.", "Its H is bonded as at charge +1, and metals nearby trap the two further electrons. Except in Ga-rich films with no In, such forms nearly always lie over their site's form at +1 in HSE06, even with the Fermi level at the conduction edge.", "The film doesn't go back once this defect is undone, so its changes include a lasting rearrangement."], "nuclei": [{"nucleus": "²H of atom 168", "is": "a hydroxyl's H", "neighbours_(and_how_many_O_each_metal_has)": "nearest O at 0.974 and 2.00 Å; its O has Ga at 1.90 Å (4 O), Zn at 2.00 Å (4 O)", "C_Q_MHz": {"r²SCAN": 0.27, "LAK": 0.27, "HSE06": 0.271}, "η": {"r²SCAN": 0.05, "LAK": 0.05, "HSE06": 0.05}}, {"nucleus": "¹⁷O of atom 133", "is": "a hydroxyl's O", "neighbours_(and_how_many_O_each_metal_has)": "Ga at 1.90 Å (4 O), Zn at 2.00 Å (4 O); H at 0.974 Å", "from_the_defect_Å": 0.97, "in_the_perfect_film": "Ga at 1.91 Å (4 O), Zn at 2.01 Å (4 O), Zn at 2.02 Å (4 O), In at 2.47 Å (6 O)", "moved_from_there_Å": 0.61, "in_the_perfect_film_in_r²SCAN": {"C_Q_MHz": -3.46, "η": 0.12}, "C_Q_MHz": {"r²SCAN": 6.57, "LAK": -6.42, "HSE06": 6.72}, "η": {"r²SCAN": 0.91, "LAK": 1.0, "HSE06": 0.89}}, {"nucleus": "¹¹⁵In of atom 3", "is": "a metal with a share of the trapped electrons", "neighbours": "O at 2.06, 2.27, 2.27 and 2.65 Å; nearest metal Ga at 2.91 Å", "from_the_defect_Å": 3.59, "in_the_perfect_film": "O at 2.02, 2.05, 2.23, 2.24, 2.32 and 2.47 Å; nearest metal Ga at 2.95 Å", "moved_from_there_Å": 0.53, "s_electrons_gained_in_r²SCAN": 0.2, "in_the_perfect_film_in_r²SCAN": {"C_Q_MHz": -409, "η": 0.37}, "C_Q_MHz": {"r²SCAN": -393, "LAK": -408, "HSE06": -422}, "η": {"r²SCAN": 0.26, "LAK": 0.26, "HSE06": 0.26}}], "other_atoms_within_4_Å": {"columns": "the atom (and its neighbours), its distance from the defect in Å, C_Q in MHz in the perfect film in r²SCAN, the same here in r²SCAN, LAK and HSE06, and η here in r²SCAN", "rows": ["O 145 (InGaZn) 2.00 4.34 3.91 3.68 4.03 0.67", "Ga 53 (4 O) 2.37 -8.8 17.9 18.1 18.6 0.28", "O 143 (InGaZn2) 2.65 1.49 2.97 2.73 3.17 0.50", "Zn 60 (4 O) 2.71 -14.6 -15.2 -15.5 -15.7 0.45", "Ga 42 (4 O, was 5 O) 2.78 24.3 22.4 22.8 23.1 0.65", "Zn 64 (4 O) 2.80 -21.5 -25.9 -26.3 -27.3 0.65", "O 118 (InGa2) 2.86 6.03 5.72 5.28 5.98 0.69", "Zn 69 (5 O, was 4 O) 2.97 -15.4 25.6 26.2 26.1 0.49", "O 95 (In2Zn) 3.11 4.06 4.79 4.44 4.98 0.35", "O 72 (InGaZn) 3.27 5.75 5.50 5.09 5.73 0.42", "O 144 (In2GaZn) 3.40 -1.92 3.20 3.06 3.38 0.64", "O 115 (In2Zn2) 3.45 3.03 -1.47 -1.43 -1.52 0.84", "O 89 (In2GaZn) 3.51 1.09 1.20 1.17 1.27 0.13", "In 39 (6 O) 3.59 160 -166 -165 -176 0.92", "O 84 (InGa2) 3.67 5.23 5.16 4.90 5.29 0.21", "O 129 (In2Ga, was In2Ga2) 3.73 2.61 3.43 3.26 3.59 0.43", "Ga 48 (4 O) 3.76 19.0 20.0 20.0 20.7 0.49", "O 120 (InGaZn) 3.86 3.30 3.89 3.70 4.00 0.57", "In 20 (6 O) 3.94 120 123 122 128 0.31"]}, "run_times": ["r²SCAN ground state, with core levels and field gradients, in VASP, 2 runs (168 to 169 atoms): 529 to 714 s each on 16 vCPUs (Intel Xeon).", "LAK ground state, with core levels and field gradients, in VASP (169 atoms): 1,057 s on 16 vCPUs (Intel Xeon).", "HSE06 ground state, with core levels and field gradients, in VASP (169 atoms): 3,927 s on 16 vCPUs (Intel Xeon)."]}